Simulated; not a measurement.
{"formula": "Fr2RbF3", "space_group": "Immm", "property": "refractive index and optical absorption", "method": {"name": "r²SCAN by independent particles, moved to HSE06's gap, without excitons, local fields, phonons or spin–orbit coupling", "program": "dft", "known_error": "In our tests on 54 crystals with direct gaps over 1.2 eV, it missed the refractive index measured below the gap by 3% on average, while Abbe numbers were about a quarter too high, and absorption near the edge was often only half the measured."}, "notes": ["The onsets rest on HSE06's gap, which is too narrow in such halides, and leave out excitons, which lower a real edge and so take back part of that error. In our tests on five, that gap lay from 1.5 eV under the measured edge of absorption to 0.3 above it.", "The remaining notes are on the crystal's structure and ground state.", "Nearly all the compounds of Fr from which the hull is built are copies of like elements' compounds, so a missing competing phase is likelier than usual.", "The gap of a halide in r²SCAN is typically 25 to 35% too narrow, by our tests.", "With spin–orbit coupling a gap in r²SCAN is usually too narrow, so it needn't be nearer the real one than the gap without."], "caution": "Some of these results are doubtful; see the notes after them.", "structure": {"cell": {"a": 4.221, "b": 6.008, "c": 12.767}, "sites": [["Fr", "4i", 0, 0, 0.3324], ["Rb", "2a", 0, 0, 0], ["F", "2d", 0.5, 0, 0.5], ["F", "4j", 0.5, 0, 0.1497]], "relaxed_in": "r²SCAN", "starting_structure": "a guess, made by putting other elements into another crystal's structure, with its cell estimated from like compounds, by learned potentials and a fit to DFT's volumes"}, "values": {"refractive_index_at_long_wavelengths": 1.55, "electronic_permittivity": 2.4, "refractive_index_at_589_nm": 1.56, "birefringence_at_long_wavelengths": 0.004, "birefringence_at_589_nm": 0.005, "abbe_number": 72, "onset_of_direct_absorption_at_1_per_μm_eV": 6.9, "onset_above_band_gap_eV": 0.43, "onset_of_direct_absorption_at_10_per_μm_eV": 7.95, "direct_absorption_at_589_nm_per_μm": 0, "efficiency_of_an_ideal_solar_cell_0.5_μm_thick_by_direct_absorption_percent": 0.0}, "ground_state": {"method": "r²SCAN", "program": "dft", "energy_above_hull_meV_per_atom": 12, "magnetic_order": "none"}, "notes_on_the_results": {"notes": ["Every transition is moved up by 1.09 eV, which makes the least direct gap 6.49 eV, as in HSE06. The band gap in HSE06 is 6.47 eV, and without phonons nothing is absorbed between the two.", "The transition across r²SCAN's least direct gap, at Γ, is forbidden or nearly so: its Kane energy 2|p|²/m is under 0.01 eV. The first transition at that point whose mean Kane energy is 1 eV or more lies 0.17 eV higher.", "Direct absorption that is under 1 per μm, but can still matter in a thick piece, begins at the least direct gap of 6.49 eV.", "Some polarisation reaches 1 per μm at 6.70 eV, and at 6.96 eV all of them do, a spread of 0.26 eV. By axis, it is first reached at 6.96 eV along a, 6.70 eV along b and 6.92 eV along c.", "Spin–orbit coupling, which is left out, narrows the least direct gap by 0.13 eV, and may move the onsets by as much."]}, "run_times": {"this_property": ["HSE06 single point with band energies (6 atoms, 45 k-points, bands at 6 k-points): 6 s on 16 vCPUs (AMD EPYC).", "r²SCAN single point with independent-particle optics, 2 runs (6 atoms, 120 k-points): 12 s (1 k-point for the optics, 17 empty bands) and 2.6 min (30 empty bands, k·p interpolation between the k-points) on 4 vCPUs (Intel Xeon).", "Together these used 13 vCPU-minutes."]}}